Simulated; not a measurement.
{"formula": "In3AlAs4", "space_group": "P-43m", "property": "point defect", "of": {"defect": "interstitial H"}, "method": {"name": "DD-RSH-CAM supercell at one k-point, with the atoms relaxed from where r²SCAN+rVV10 left them after a search in PBEsol, and corrected for its size, with r²SCAN+rVV10's changes of energy in a larger supercell of 96 atoms", "program": "VASP 6.6.1, with our DFT code for the band gap and the permittivities, and pydefect 0.10.1 for the correction", "known_error": "Hydrogen's levels were 0.13 eV from measured ones on average in eight semiconductors; those tests had no larger supercell and no relaxation in the hybrid."}, "notes": ["Charges from +1 to −1 were calculated, in a supercell of 48 atoms whose images lie 10.3 Å apart. There, at one mean-value k-point, away from Γ, VASP relaxed 14 defect structures with PBEsol, and then, with r²SCAN+rVV10, the best at each charge that the defect held. A relaxation stops, often at its first step in the second functional, once it is predicted to gain under 4 meV more in the first or 8 meV in the second, and that gain is counted. One that runs out of steps may have up to 50 meV left. The size correction (after Kumagai and Oba) uses a static permittivity of 13.6.", "Only its likeliest places were calculated, so a lower one may have been missed. Only the nearest neighbours are listed, so longer bonds may be left out."], "caution": "The crystal's structure or ground state is in some doubt; see the notes after the results.", "values": {"host_band_gap_eV": 1.14, "stable_charges": [1, -1], "transition_levels": [{"charges": "+1/-1", "above_valence_band_eV": 1.01, "below_conduction_band_eV": 0.14}]}, "structure": {"cell": {"a": 5.972}, "sites": [["In", "3c", 0, 0.5, 0.5], ["Al", "1a", 0, 0, 0], ["As", "4e", 0.2391, 0.2391, 0.2391]], "relaxed_in": "r²SCAN+rVV10", "starting_structure": "an ordered model of a disordered alloy, made by putting other elements into a structure from the Materials Project or the Crystallography Open Database and relaxing it with the learned potential PET-OMat"}, "ground_state": {"method": "r²SCAN+rVV10", "program": "our DFT code", "energy_above_hull_meV_per_atom": 8, "magnetic_order": "none"}, "notes_on_the_results": {"notes": ["VASP then relaxed the perfect cell and three of the defect's structures in DD-RSH-CAM, on the same lattice but without dispersion forces. The perfect cell's atoms hardly moved. The valence-band top is the perfect cell's highest level, moved by r²SCAN's step from its k-point to the true top, and the gap of 1.1 eV is DD-RSH-CAM's by our DFT code. DD-RSH-CAM's share of exact exchange falls from 100% at short range to 9% at long range, which is the inverse of the crystal's electronic permittivity, and is half way between at 0.4 Å.", "With r²SCAN+rVV10, VASP also relaxed the states that are stable or nearly so in a larger supercell, of 96 atoms whose images lie 14.6 Å apart, and corrected them likewise. That changed their energies by 0.00 eV at +1, −0.02 eV at 0 and −0.04 eV at −1. DD-RSH-CAM wasn't run in that cell, and its energies at those charges are given the same changes.", "As the Fermi level rises through the gap, the defect's charge goes from +1 to −1. (+1/−1) lies 1.01 eV above the valence-band top and 0.14 eV below the conduction-band bottom. It takes more than one electron at once (negative U), and there the charge 0 lies 0.13 eV higher by a hydrogen-like estimate.", "Counting from the valence-band top, the study from r²SCAN+rVV10's energies, in HSE06's gap of 1.0 eV, has (+1/−1) at 0.81 eV. That puts (+1/−1) 0.23 eV below HSE06's conduction-band bottom.", "At a charge of +1, it has 1 As at 1.53 Å. At a charge of −1, it has 1 Al at 1.68 Å.", "The defect's own relaxation in DD-RSH-CAM gained 0.01 eV at +1, 0.02 eV at 0 and 0.01 eV at −1.", "From H₂ gas at 1000 K and 1 bar, whatever else that would form, H⁺ costs 1.06 eV with the Fermi level at the valence-band top.", "The remaining notes are on the crystal's structure and ground state.", "At its size, the gap in r²SCAN+rVV10 is typically 20 to 40% too narrow, by our tests, and can be under half the real one."]}, "run_times": {"this_property": ["Our DFT code, r²SCAN DFPT permittivity and Born charges with their ground state (8 atoms, 256 k-points, 256-point k-mesh for the density and further k-points of its own for the field's response): 22 s on 16 vCPUs (AMD EPYC).", "Our DFT code, RPA@r²SCAN dielectric matrix at one q-point with its ground state (8 atoms, 4 k-points, 888 empty bands, 150 eV screening cutoff): 10 s on 16 vCPUs (AMD EPYC).", "Our DFT code, DD-RSH-CAM single point (8 atoms, 5×5×5 k-mesh): 36 s on 16 vCPUs (AMD EPYC).", "Our DFT code, r²SCAN single point, 2 runs (8 atoms): 5 s (54 k-points) and 7 s (256 k-points) on 4 vCPUs (AMD EPYC).", "Our DFT code, r²SCAN single point with band energies, 3 runs (8 atoms): from 3 s (5×5×5 k-mesh, bands at 4 k-points) to 12 s (108 k-points, bands at 51 k-points) on 4 vCPUs (AMD EPYC), summing to 20 s.", "Our DFT code, HSE06 single point (8 atoms, 5×5×5 k-mesh): 27 s on 16 vCPUs (AMD EPYC).", "Our DFT code, r²SCAN DFPT Γ-point phonons, permittivity and Born charges with their ground state (8 atoms, 256 k-points, 256-point k-mesh for the density and further k-points of its own for the field's response): 51 s on 16 vCPUs (AMD EPYC).", "pydefect, finite-size charge corrections, 18 runs: 2 s each on 4 vCPUs (AMD EPYC), summing to 36 s.", "Its runs, timed or not, include those on the perfect crystal, and the semilocal search for the defect's structures."]}}